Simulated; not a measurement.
{"series": "Wet etching by H₃PO₄, with 3 further water molecules: Si–NHSiH₃, with NH₂ or H on the centre", "what_changes": "the number of H groups on the centre", "about": "These values are gathered from the members' own records, and the series may have further members that aren't given here. A pair of members is compared in the methods that have both. The methods disagree on it if two put it in opposite orders, each by more than any stated margin, and it's otherwise too close to tell if one is within that margin. Signs are counted likewise. A percentage is null where the mean size is within the margin. Agreement between methods doesn't show that they're right.", "quantities": [{"quantity": "the free-energy barrier at 25 °C, in kJ/mol, as the largest rise from the separate reactants, their complex or an intermediate", "methods_and_checks": ["Each cluster is a free molecule, whose name gives the bond that breaks after a dash, or as atoms 1 and 2 of its SMILES, and one step's rate isn't a film's etch rate. The functionals' values are def2-TZVPD single points by PySCF 2.15.1, in SMD water unless another continuum is named, on B3LYP-D4's structures, which a learned potential proposed, and with B3LYP-D4's vibrations. Any CCSD(T) is Psi4 1.11's DLPNO, with MP2's correction to the basis limit and ωB97M-V's solvation. The separate reactants are the cluster alone, and the etchant with its waters, each at 1 mol/L but for water, which is pure. Every method's barrier is along the path whose top is the lowest found by ωB97M-V, though it may start from a minimum beside that path, and every method's highest free energy is on that same path, which needn't be the lowest by the other methods. These calculations missed their check against measurements. ωB97M-V's barriers are 13 kJ/mol (17%) off on average for molecules in water, and order 49 of 53 clearly different pairs rightly, but its differences are about as far off as the measured ones are large. Against films' etch rates it's 27 kJ/mol (30%) off for Si, Ge and their compounds, and 44 (54%) too low for metals' oxides. It orders only 24 of 35 clear pairs of films rightly, and wrongly makes nitride faster than silica in dilute HF, and Ge slower than Si in H₂O₂."]}, {"quantity": "the path's highest free energy above the separate reactants at 25 °C, in kJ/mol", "methods_and_checks": ["Each cluster is a free molecule, whose name gives the bond that breaks after a dash, or as atoms 1 and 2 of its SMILES, and one step's rate isn't a film's etch rate. The functionals' values are def2-TZVPD single points by PySCF 2.15.1, in SMD water unless another continuum is named, on B3LYP-D4's structures, which a learned potential proposed, and with B3LYP-D4's vibrations. Any CCSD(T) is Psi4 1.11's DLPNO, with MP2's correction to the basis limit and ωB97M-V's solvation. The separate reactants are the cluster alone, and the etchant with its waters, each at 1 mol/L but for water, which is pure. Every method's barrier is along the path whose top is the lowest found by ωB97M-V, though it may start from a minimum beside that path, and every method's highest free energy is on that same path, which needn't be the lowest by the other methods. These calculations missed their check against measurements. ωB97M-V's barriers are 13 kJ/mol (17%) off on average for molecules in water, and order 49 of 53 clearly different pairs rightly, but its differences are about as far off as the measured ones are large. Against films' etch rates it's 27 kJ/mol (30%) off for Si, Ge and their compounds, and 44 (54%) too low for metals' oxides. It orders only 24 of 35 clear pairs of films rightly, and wrongly makes nitride faster than silica in dilute HF, and Ge slower than Si in H₂O₂."], "members": [{"member": "Si(NH₂)₃–NHSiH₃", "ωB97M-V": 7.8, "PBE0-D3(BJ)": 4.6, "r²SCAN-D4": 4.5, "LC-ωPBE-D3(BJ)": 4.6, "CCSD(T)": 16.0, "ωB97M-V in C-PCM": 18.1}, {"member": "SiH(NH₂)₂–NHSiH₃", "ωB97M-V": 4.2, "PBE0-D3(BJ)": -0.7, "r²SCAN-D4": -1.6, "LC-ωPBE-D3(BJ)": -0.9, "ωB97M-V in C-PCM": 9.1}, {"member": "SiH₂(NH₂)–NHSiH₃", "ωB97M-V": 9.2, "PBE0-D3(BJ)": 5.2, "r²SCAN-D4": 4.0, "LC-ωPBE-D3(BJ)": 6.4, "ωB97M-V in C-PCM": 11.7}, {"member": "SiH₃–NHSiH₃", "ωB97M-V": 54.0, "PBE0-D3(BJ)": 53.1, "r²SCAN-D4": 52.7, "LC-ωPBE-D3(BJ)": 53.6, "ωB97M-V in C-PCM": 58.1}], "agreement": {"margin": 4.0, "all methods": {"on_each_member's_sign": {"agree": 2, "disagree": 0, "too_close_to_tell": 2}, "on_each_pair's_order": {"agree": 3, "disagree": 0, "too_close_to_tell": 3}}, "PBE0-D3(BJ) against ωB97M-V": {"on_each_member's_sign": {"agree": 3, "disagree": 0, "too_close_to_tell": 1}, "on_each_pair's_order": {"agree": 4, "disagree": 0, "too_close_to_tell": 2}, "mean_difference": -3.25, "mean_absolute_difference_as_percent_of_the_mean_size": 17.3, "mean_absolute_difference_in_changes_between_members_as_percent_of_their_mean_size": 8.5}, "r²SCAN-D4 against ωB97M-V": {"on_each_member's_sign": {"agree": 2, "disagree": 0, "too_close_to_tell": 2}, "on_each_pair's_order": {"agree": 4, "disagree": 0, "too_close_to_tell": 2}, "mean_difference": -3.9, "mean_absolute_difference_as_percent_of_the_mean_size": 20.7, "mean_absolute_difference_in_changes_between_members_as_percent_of_their_mean_size": 10.2}, "LC-ωPBE-D3(BJ) against ωB97M-V": {"on_each_member's_sign": {"agree": 3, "disagree": 0, "too_close_to_tell": 1}, "on_each_pair's_order": {"agree": 4, "disagree": 0, "too_close_to_tell": 2}, "mean_difference": -2.87, "mean_absolute_difference_as_percent_of_the_mean_size": 15.3, "mean_absolute_difference_in_changes_between_members_as_percent_of_their_mean_size": 9.6}, "ωB97M-V in C-PCM against ωB97M-V": {"on_each_member's_sign": {"agree": 4, "disagree": 0}, "on_each_pair's_order": {"agree": 3, "disagree": 0, "too_close_to_tell": 3}, "mean_difference": 5.45, "mean_absolute_difference_as_percent_of_the_mean_size": 29.0, "mean_absolute_difference_in_changes_between_members_as_percent_of_their_mean_size": 16.0}}}, {"quantity": "the free energy of the whole reaction with the neutral reagent, between separate molecules with no explicit water at 25 °C, in kJ/mol", "methods_and_checks": ["Each cluster is a free molecule, whose name gives the bond that breaks after a dash, or as atoms 1 and 2 of its SMILES, and one step's rate isn't a film's etch rate. The functionals' values are def2-TZVPD single points by PySCF 2.15.1, in SMD water unless another continuum is named, on B3LYP-D4's structures, which a learned potential proposed, and with B3LYP-D4's vibrations. Any CCSD(T) is Psi4 1.11's DLPNO, with MP2's correction to the basis limit and ωB97M-V's solvation. The separate reactants are the cluster alone, and the etchant with its waters, each at 1 mol/L but for water, which is pure.", "Against eight measured equilibria, ωB97M-V's net reactions are 28 kJ/mol (109%) too favourable for the four in which HF replaces a borate's OH, and 6 (47%) off on average for the rest."], "members": [{"member": "Si(NH₂)₃–NHSiH₃", "note": "The form of N[Si](N)(N)OP(=O)(O)O that is used has NH₃(Si) and O(P) in place of the named form's NH₂(Si) and OH(P), since none was found that is clearly lower by ωB97M-V.", "ωB97M-V": -74.6, "PBE0-D3(BJ)": -76.4, "r²SCAN-D4": -79.8, "LC-ωPBE-D3(BJ)": -78.6, "CCSD(T)": -73.0, "ωB97M-V in C-PCM": -64.8}, {"member": "SiH(NH₂)₂–NHSiH₃", "note": "The form of N[SiH](N)OP(=O)(O)O that is used has NH₃(Si) and O(P) in place of the named form's NH₂(Si) and OH(P), since none was found that is clearly lower by ωB97M-V.", "ωB97M-V": -59.0, "PBE0-D3(BJ)": -60.4, "r²SCAN-D4": -63.6, "LC-ωPBE-D3(BJ)": -62.2, "CCSD(T)": -58.7, "ωB97M-V in C-PCM": -51.5}, {"member": "SiH₂(NH₂)–NHSiH₃", "note": "The form of N[SiH2]OP(=O)(O)O that is used has NH₃(Si) and O(P) in place of the named form's NH₂(Si) and OH(P), since none was found that is clearly lower by ωB97M-V.", "ωB97M-V": -42.9, "PBE0-D3(BJ)": -43.1, "r²SCAN-D4": -46.4, "LC-ωPBE-D3(BJ)": -44.6, "CCSD(T)": -43.2, "ωB97M-V in C-PCM": -36.0}, {"member": "SiH₃–NHSiH₃", "ωB97M-V": -27.4, "PBE0-D3(BJ)": -24.1, "r²SCAN-D4": -27.1, "LC-ωPBE-D3(BJ)": -25.8, "CCSD(T)": -27.9, "ωB97M-V in C-PCM": -30.6}], "agreement": {"margin": 4.0, "all methods": {"on_each_member's_sign": {"agree": 4, "disagree": 0}, "on_each_pair's_order": {"agree": 6, "disagree": 0}}, "PBE0-D3(BJ) against ωB97M-V": {"on_each_member's_sign": {"agree": 4, "disagree": 0}, "on_each_pair's_order": {"agree": 6, "disagree": 0}, "mean_difference": -0.025, "mean_absolute_difference_as_percent_of_the_mean_size": 3.3, "mean_absolute_difference_in_changes_between_members_as_percent_of_their_mean_size": 10.5}, "r²SCAN-D4 against ωB97M-V": {"on_each_member's_sign": {"agree": 4, "disagree": 0}, "on_each_pair's_order": {"agree": 6, "disagree": 0}, "mean_difference": -3.25, "mean_absolute_difference_as_percent_of_the_mean_size": 6.7, "mean_absolute_difference_in_changes_between_members_as_percent_of_their_mean_size": 11.2}, "LC-ωPBE-D3(BJ) against ωB97M-V": {"on_each_member's_sign": {"agree": 4, "disagree": 0}, "on_each_pair's_order": {"agree": 6, "disagree": 0}, "mean_difference": -1.83, "mean_absolute_difference_as_percent_of_the_mean_size": 5.1, "mean_absolute_difference_in_changes_between_members_as_percent_of_their_mean_size": 11.6}, "CCSD(T) against ωB97M-V": {"on_each_member's_sign": {"agree": 4, "disagree": 0}, "on_each_pair's_order": {"agree": 6, "disagree": 0}, "mean_difference": 0.275, "mean_absolute_difference_as_percent_of_the_mean_size": 1.3, "mean_absolute_difference_in_changes_between_members_as_percent_of_their_mean_size": 4.4}, "ωB97M-V in C-PCM against ωB97M-V": {"on_each_member's_sign": {"agree": 4, "disagree": 0}, "on_each_pair's_order": {"agree": 6, "disagree": 0}, "mean_difference": 5.25, "mean_absolute_difference_as_percent_of_the_mean_size": 13.4, "mean_absolute_difference_in_changes_between_members_as_percent_of_their_mean_size": 25.1}}}]}